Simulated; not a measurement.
{"property": "core-level binding energies and their shifts (XPS)", "surface": "hydroxylated β-Ga₂O₃(010), with 5.8 terminal OH and 5.8 bridging OH per nm²", "species": "What this step leaves on the surface.", "step": "Later ligand exchange, on hydroxylated β-Ga₂O₃(010), with 5.8 terminal OH and 5.8 bridging OH per nm²: first GaEt₃ binds at O–H and loses Et as C₂H₆; and in this step the grafted group loses Et as C₂H₆ to another O–H", "equation": "O–H* + O–GaEt₂* → (O)₂GaEt* + C₂H₆", "notation": "A star marks what is bound to the surface. The atoms before a grafted atom count the surface's hydrogens that its ligands have taken, and it may be bonded to more. Et is ethyl.", "molecules": ["GaEt₃, triethylgallium (TEGa)", "C₂H₆, ethane"], "structure_from": "r²SCAN+rVV10 in our DFT code relaxed it, after a search with a learned potential. In that functional the step's energy is -0.36 eV, where a negative one is downhill. That doesn't show that the step occurs, and the product may have lower forms.", "series": ["Core levels after a step on several surfaces: first GaEt₃ binds at X–H and loses Et as C₂H₆; and in this step the grafted group loses Et as C₂H₆ to another X–H, changing the surface", "Core levels after a step on hydroxylated β-Ga₂O₃(010), with 5.8 terminal OH and 5.8 bridging OH per nm²: first GaL₃ binds at O–H and loses L as HL; and in this step the grafted group loses L as HL to another O–H, changing the ligand L", "Core levels after a step on hydroxylated β-Ga₂O₃(010), with 5.8 terminal OH and 5.8 bridging OH per nm²: GaEt₃ loses one Et after another, the first as it arrives from the gas, changing the number of ligands already lost"], "slab": "The slab was cut from the bulk crystal, with 6 planes, of which the lowest 2 are held. Water was split on it, at places that were sought with the learned potential PET-MAD and ranked in r²SCAN+rVV10. Its back has the same ending, which is held too. Here its cell has 88 O, 49 Ga, 35 H and 2 C in all, on 1.37 nm², which makes 0.73 of the added species per nm². The clean face is metastable, as a rearranged form of a slab of 168 atoms lies about 0.9 eV lower in r²SCAN+rVV10.", "definition": "A binding energy is the energy that takes one electron out of that atom's core shell, with the other electrons relaxed and the nuclei held, as in the main line of an X-ray photoelectron spectrum (XPS). It counts from the clean face's vacuum level, with the substrate's own lines held where they are on the clean face, as spectra are aligned in practice. A measured spectrum counts from the sample's Fermi level, and so lies several eV lower, so it's the distances between the lines here, the substrate's included, that compare with one. A shift is this line less the other, so that a positive one is a higher binding energy. Its initial-state part is the change in the depth of the shell's Kohn–Sham level without a hole, and its final-state part is the rest, which is negative where the hole is better screened. Satellites, multiplets and vibrations are left out.", "method": "Plane-wave PAW DFT in VASP 6.6.1, in r²SCAN, HSE06 and PBEsol, all on that one structure, with a cutoff of 450 eV, real-space projectors, Gaussian smearing of 0.05 eV, the Γ point, and the Coulomb kernel cut off across the vacuum. The PAW files are O, Ga_d, H and C. Each energy is the difference of two self-consistent total energies, with and without the hole (ΔSCF). The hole is spherical and has no spin, and the rest of the core is frozen. The runs have no spin. The electron leaves the slab. Our own classical correction turns the thin slab, with a hole in every cell, into a thick solid with one hole. It treats the hole as a charge in a layered dielectric (after Komsa and Pasquarello, Phys. Rev. Lett. 110, 095505, 2013), whose permittivity is the slab's own answer to a field in r²SCAN. With a hole the bands' fillings are held, with few or no empty bands, so VASP's warnings of too few bands and of their order are expected. The energy is minimised until a step gains under 3 meV, or for at most 16 steps (twice, if those still gain over 30), in PBEsol from the ground state's orbitals, and then in each other functional from the last one's. That aims at the state which grows out of the ground state, though where the hole pulls an empty level down, electrons can drift into it. Charges are Bader's, from critic2, and count the hole's own. They're only a rough guide to a shift, since a hole makes its atom's basin swell, and the border between two atoms of one element moves easily. So a species' gain of Bader electrons overstates what the hole draws from the slab, most of all where its atom is bonded to the surface. A bond here is a distance within about 0.4 Å of the sum of two covalent radii.", "scale": "The calculation gives only differences, so each functional is made to match one measured line of each element, which no shift depends on: Ga 2p3/2 at 1116.4 eV from the Fermi level in gallium (as given by the X-Ray Data Booklet), with HSE06 made to match r²SCAN on GaMe3 gas instead; C 1s at 290.84 eV in CH4 gas (as given by Wang and Chong, 2025); O 1s at 539.9 eV in H2O gas (as given by Ozaki et al., 2016). ", "known_errors": "Our lab check was on OH, water and small molecules on oxides, half of them on TiO₂. r²SCAN missed 14 measured shifts between two lines of one element in one sample by 0.30 eV on average, or 11% of their mean size (HSE06 by 0.31 eV and PBEsol by 0.29 eV), and by 1.1 at most, and had the right sign in 14 of the 14 of 0.2 eV or more. It missed 4 distances between lines of unlike elements by 0.34 eV on average, or 0.16% (HSE06 by 0.26 eV and PBEsol by 0.53 eV), and by 0.5 at most. That met our own marks. It had no case like this one, with such a species on this sort of substrate, so these values' errors may be larger. The scale of Ga is set in a metallic crystal, and carries over to other materials less well. On such scales r²SCAN's binding energies of gases were off from measurements by -0.1 to +0.1 eV for Sn, -1.2 to -0.3 eV for Ti, -1.1 to -0.3 eV for Cr, +0.3 to +0.4 eV for Fe and +0.2 to +0.9 eV for Co (at most 0.3%), and no other element was tested. A distance between such a line and another element's has that error too, and shifts between like compounds should be surer. On the molecules by which we chose the PAW files, r²SCAN's shifts differed on average from those of all-electron PySCF, whose whole core relaxes, by 0.04 eV for Ga (2%; 4 molecules; 0.29 eV in the final-state part alone), 0.05 eV for C (1%; 10 molecules; 0.03 eV in the final-state part alone) and 0.03 eV for O (2%; 8 molecules; 0.05 eV in the final-state part alone). In tests on a few insulators and semiconductors, a line moved by 0.03 eV on average and 0.16 at most with the holes twice as far apart, at the same coverage (21 holes, in PBEsol); by 0.03 eV on average and 0.10 at most with a thicker slab (9 holes, in PBEsol); by 0.01 eV on average and 0.08 at most with a finer k-mesh (15 holes, in PBEsol); by 0.03 eV on average and 0.13 at most with a cutoff of 600 eV and exact projectors (9 holes, in r²SCAN). Between our thin slabs of one compound, the distance of the substrate's own lines from each other varies by up to about 0.4 eV (0.7 in SrTiO₃). No shift of a surface species from a free molecule was checked against measurements, and such a one also has the error of the face's vacuum level. The lines are for this coverage, and include the field of the species in the other cells. In three PBEsol tests outside metals, a quarter of the coverage moved a line by 0.14 to 0.37 eV, or 14 to 27% of the species' change to the vacuum level. A line also depends on its structure: bonds 0.02 Å shorter moved one molecule's Hf 4f by 0.22 eV.", "substrate": {"about": "Its own lines are of a hole on one atom near the clean slab's middle, which is only 6 Å under its outermost atoms, moved by their initial-state shifts to the mean of that element's atoms there.", "binding_energy_eV": {"Ga 2p3/2": {"r²SCAN": 1122.49, "HSE06": 1122.66, "PBEsol": 1122.23}, "O 1s": {"r²SCAN": 535.74, "HSE06": 535.76, "PBEsol": 535.77}}, "standard_deviation_of_those_atoms'_levels_in_r²SCAN_eV": {"Ga": 0.1, "O": 0.19}, "electronic_permittivity_in_the_slab's_middle_in_r²SCAN": 3.8, "change_of_the_vacuum_level_from_the_clean_face's_in_r²SCAN_eV": 0.16}, "lines": [{"line": "Ga 2p3/2", "atom": "Ga1", "which_is": "Ga in C2H5Ga, bonded to C, and to 4 O of the surface", "atoms_like_it_with_itself": 1, "bond_lengths_ang": {"C": [1.96], "surface O": [1.96, 1.98, 2.01, 2.02]}, "height_over_the_clean_face's_outermost_heavy_atom_ang": -0.3, "binding_energy_eV": {"r²SCAN": 1122.06, "HSE06": 1122.19, "PBEsol": 1121.86}, "shifts": [{"from": "the substrate's own line", "eV": {"r²SCAN": -0.42, "HSE06": -0.47, "PBEsol": -0.37}, "initial-state_part_in_r²SCAN_eV": -0.44, "final-state_part_in_r²SCAN_eV": 0.02}, {"from": "free GaEt3's Ga bonded to 3 C", "eV": {"r²SCAN": -0.7, "HSE06": -0.58, "PBEsol": -0.81}, "initial-state_part_in_r²SCAN_eV": -0.18, "final-state_part_in_r²SCAN_eV": -0.52}], "in_r²SCAN": {"bader_charge_without_and_with_the_hole_e": [1.71, 2.04], "species'_gain_of_bader_electrons_with_the_hole": 0.38, "correction_for_the_hole's_images_already_included_eV": 2.56}}, {"line": "C 1s", "atom": "C2", "which_is": "C in C2H5Ga, bonded to 2 H, C and Ga", "atoms_like_it_with_itself": 1, "bond_lengths_ang": {"H": [1.09, 1.1], "C": [1.53], "Ga": [1.96]}, "height_over_the_clean_face's_outermost_heavy_atom_ang": 1.7, "binding_energy_eV": {"r²SCAN": 288.58, "HSE06": 288.64, "PBEsol": 288.68}, "shifts": [{"from": "free GaEt3's C bonded to 2 H, C and Ga", "eV": {"r²SCAN": -0.9, "HSE06": -0.88, "PBEsol": -0.93}, "initial-state_part_in_r²SCAN_eV": -0.06, "final-state_part_in_r²SCAN_eV": -0.84}], "in_r²SCAN": {"bader_charge_without_and_with_the_hole_e": [-0.34, -1.2], "species'_gain_of_bader_electrons_with_the_hole": 0.21, "correction_for_the_hole's_images_already_included_eV": 2.8}}, {"line": "C 1s", "atom": "C3", "which_is": "C in C2H5Ga, bonded to 3 H and C", "atoms_like_it_with_itself": 1, "bond_lengths_ang": {"H": [1.09, 1.09, 1.09], "C": [1.53]}, "height_over_the_clean_face's_outermost_heavy_atom_ang": 2.3, "binding_energy_eV": {"r²SCAN": 289.37, "HSE06": 289.4, "PBEsol": 289.36}, "shifts": [{"from": "free GaEt3's C bonded to 3 H and C", "eV": {"r²SCAN": -0.95, "HSE06": -0.93, "PBEsol": -0.98}, "initial-state_part_in_r²SCAN_eV": -0.2, "final-state_part_in_r²SCAN_eV": -0.75}], "in_r²SCAN": {"bader_charge_without_and_with_the_hole_e": [0.05, -1.1], "species'_gain_of_bader_electrons_with_the_hole": 0.12, "correction_for_the_hole's_images_already_included_eV": 2.92}}, {"line": "O 1s", "atom": "O4", "which_is": "surface O bonded to H and Ga, and to Ga of the species", "atoms_like_it_with_itself": 2, "bond_lengths_ang": {"H": [0.97], "Ga": [1.9], "species Ga": [2.02]}, "hydrogen_bonds": ["donated to O, 1.94 Å from the H"], "height_over_the_clean_face's_outermost_heavy_atom_ang": -0.5, "binding_energy_eV": {"r²SCAN": 536.36, "HSE06": 536.37, "PBEsol": 536.31}, "shifts": [{"from": "the substrate's own line", "eV": {"r²SCAN": 0.62, "HSE06": 0.62, "PBEsol": 0.54}, "initial-state_part_in_r²SCAN_eV": -0.16, "final-state_part_in_r²SCAN_eV": 0.78}], "in_r²SCAN": {"bader_charge_without_and_with_the_hole_e": [-1.35, -0.83], "range_of_the_like_atoms'_initial-state_shifts_from_this_one_eV": [0.0, 0.08], "correction_for_the_hole's_images_already_included_eV": 2.48}}, {"line": "O 1s", "atom": "O5", "which_is": "surface O bonded to 2 Ga, and to Ga of the species", "atoms_like_it_with_itself": 2, "bond_lengths_ang": {"Ga": [1.86, 1.91], "species Ga": [1.96]}, "height_over_the_clean_face's_outermost_heavy_atom_ang": -1.7, "binding_energy_eV": {"r²SCAN": 535.61, "HSE06": 535.63, "PBEsol": 535.65}, "shifts": [{"from": "the substrate's own line", "eV": {"r²SCAN": -0.12, "HSE06": -0.12, "PBEsol": -0.12}, "initial-state_part_in_r²SCAN_eV": -0.13, "final-state_part_in_r²SCAN_eV": 0.01}], "in_r²SCAN": {"bader_charge_without_and_with_the_hole_e": [-1.28, -0.78], "correction_for_the_hole's_images_already_included_eV": 2.37}}], "agreement_of_the_functionals": {"shifts_whose_sign_they_agree_on": 6, "shifts_whose_sign_they_disagree_on": 0, "their_mean_span": "0.09 eV, or 14% of the shifts' mean size"}, "clean_face's_top_atoms'_binding_energies_in_r²SCAN_eV": ["O bonded to H and Ga, 0.2 Å deep: 536.30", "O bonded to H and Ga, 0.6 Å deep: 536.90", "Ga bonded to 4 O, 1.6 Å deep: 1122.52", "O bonded to H and 2 Ga, 1.7 Å deep: 536.92", "Ga bonded to 5 O, 1.9 Å deep: 1122.60", "Ga bonded to 6 O, 3.2 Å deep: 1122.49", "O bonded to 3 Ga, 1.9 Å deep: 535.66", "O bonded to 4 Ga, 3.3 Å deep: 535.92", "Ga bonded to 4 O, 3.4 Å deep: 1122.70"], "structure": {"about": "In Å, with z along the outward normal. The atoms with lines are numbered, and the rest of the species and the slab's nearest atoms follow.", "cell_ang": [[11.595, 0.0, 0.0], [-2.913, 11.854, 0.0], [0.0, 0.0, 25.0]], "atoms": ["Ga1 0.00 0.00 0.00", "C2 -0.21 -0.05 1.95", "C3 -0.79 1.20 2.59", "O4 -0.03 -2.02 -0.19", "O5 -1.38 -0.13 -1.38", "H -0.15 2.07 2.43", "H -1.78 1.44 2.18", "H -0.92 1.07 3.67", "H -0.82 -0.93 2.16", "H 0.78 -0.28 2.38", "H 0.77 -2.52 -0.39", "Ga -1.47 0.93 -2.90", "Ga -1.18 -2.01 -1.69", "O 1.44 0.11 -1.36", "O 0.14 2.00 -0.18", "H -0.67 2.51 -0.33", "O -1.53 -3.86 -1.58", "O 1.57 -4.00 -1.37", "O -4.19 -0.02 -1.54", "O -2.70 -2.08 -3.01", "O 0.00 -1.97 -3.14", "Ga 1.26 1.98 -1.70", "O 0.06 1.94 -3.14", "O -3.02 1.97 -2.95", "O -1.48 0.00 -4.51", "Ga -0.09 -4.94 -1.33", "Ga 1.52 -0.95 -2.88", "H 2.14 -4.42 -0.69", "H -4.66 -0.50 -0.82", "Ga -4.24 -1.07 -3.07"]}, "run_times": ["the ground state of a slab in VASP, in PBEsol and then r²SCAN and then HSE06, with its answer to a field (174 atoms): 6,386 s on 16 vCPUs (AMD EPYC).", "a core hole of a slab in VASP, in PBEsol and then r²SCAN and then HSE06, 5 runs (174 atoms): 1,877 to 3,890 s each on 16 vCPUs (AMD EPYC)."]}